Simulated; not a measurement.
{"formula": "KCe2PaO6(O2)", "space_group": "P2/m", "property": "refractive index and optical absorption", "method": {"name": "r²SCAN by independent particles, moved to HSE06's gap, without excitons, local fields, phonons or spin–orbit coupling", "program": "dft", "known_error": "In our tests on 54 crystals with direct gaps over 1.2 eV, it missed the refractive index measured below the gap by 3% on average, while Abbe numbers were about a quarter too high, and absorption near the edge was often only half the measured."}, "notes": ["The onsets share the error of HSE06's gap. In our three tests on gaps that end in an empty f level, HSE06 without spin–orbit coupling lay 0 to 1.1 eV above the measured optical gap.", "Coordinates of k are in the reciprocal axes of the conventional cell.", "The remaining notes are on the crystal's structure and ground state.", "Few compounds of Pa have been made, so a missing competing phase is likelier than usual.", "Where empty 5f levels set the gap, that in r²SCAN can be far narrower than a hybrid functional's, and we haven't tested it against measurement.", "With spin–orbit coupling a gap in r²SCAN is usually too narrow, so it needn't be nearer the real one than the gap without."], "caution": "Some of these results are doubtful; see the notes after them.", "values": {"refractive_index_at_long_wavelengths": 2.16, "electronic_permittivity": 4.67, "refractive_index_at_589_nm": 2.27, "refractive_index_at_589_nm_by_polarisation": {"at 15° from c": 2.21, "along b": 2.28, "at 17° from a": 2.3}, "birefringence_at_long_wavelengths": 0.072, "birefringence_at_589_nm": 0.09, "abbe_number": 12, "onset_of_direct_absorption_at_1_per_μm_eV": 2.95, "onset_above_band_gap_eV": 0.08, "onset_of_direct_absorption_at_10_per_μm_eV": 3.23, "direct_absorption_at_589_nm_per_μm": 0, "efficiency_of_an_ideal_solar_cell_0.5_μm_thick_by_direct_absorption_percent": 4.7}, "structure": {"cell": {"a": 3.774, "b": 8.382, "c": 5.446, "beta": 91.34}, "sites": [["K", "1a", 0, 0, 0], ["Ce", "2l", 0.5, 0.2728, 0.5], ["Pa", "1b", 0, 0.5, 0], ["O", "2m", 0.4298, 0, 0.6231], ["O", "2n", 0.4936, 0.5, 0.7591], ["O", "4o", 0.0087, 0.2843, 0.2528]], "relaxed_in": "r²SCAN", "starting_structure": "a calculated one from the Alexandria database"}, "ground_state": {"method": "r²SCAN", "program": "dft", "energy_above_hull_meV_per_atom": 74, "magnetic_order": "none"}, "notes_on_the_results": {"notes": ["Every transition is moved up by 1.43 eV, which makes the least direct gap 2.95 eV, as in HSE06. The band gap in HSE06 is 2.87 eV, and without phonons nothing is absorbed between the two.", "The transition across r²SCAN's least direct gap, at the zone-boundary point k = (0.5, 0.5, −0.5), is forbidden or nearly so: its Kane energy 2|p|²/m is under 0.01 eV. No transition at that point up to 3.0 eV higher has a mean Kane energy of 1 eV.", "Some polarisation reaches 1 per μm at 2.95 eV, and at 3.23 eV all of them do, a spread of 0.29 eV. The first polarisation lies along b and the last at 15° from a, 90° apart.", "Up to 10 eV, the mean ε₂, smoothed by 0.1 eV, has peaks of 1.3 at 3.2 eV, 4.4 at 4.3 eV and 4.6 at 6.0 eV.", "Sunlight (AM1.5G) offers 2.6 mA/cm² above the band gap of 2.87 eV, of which a film 500 nm thick on a mirror, with no reflection at its front, absorbs 2.0 by direct transitions. With only the radiative loss of a perfect absorber with that gap, a film's efficiency would be 4.7%.", "If p, d or f levels of Pa form a band edge, spin–orbit coupling mixes them, which can brighten a weak or forbidden transition, though not one that parity forbids, and can shrink the spread between polarisations. r²SCAN misplaces the f levels of Ce and Pa, so the transitions from or to them are unreliable.", "Spin–orbit coupling, which is left out, narrows the least direct gap by 0.10 eV, and may move the onsets by as much."]}, "run_times": {"this_property": ["HSE06 single point with band energies (12 atoms, 84 k-points, bands at 7 k-points): 2.2 min on 16 vCPUs (Intel Xeon).", "r²SCAN single point with independent-particle optics (12 atoms, 108 k-points, 121 bands, k·p interpolation between the k-points): 59 s on 4 vCPUs (Intel Xeon).", "r²SCAN single point with independent-particle optics (12 atoms, 108 k-points, 1 k-point for the optics, 54 empty bands): 26 s on 4 vCPUs (Intel Xeon).", "Together these used 42 vCPU-minutes."]}}